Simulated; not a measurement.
{"series": "Monolayers with Zn on the site of a cation beside O on the site of an anion", "what_changes": "the host", "about": "These values are gathered from the members' own records, and the series may have further members that aren't given here. A pair of members is compared in the methods that have both. The methods disagree on it if two put it in opposite orders, each by more than any stated margin, and it's otherwise too close to tell if one is within that margin. Signs are counted likewise. A percentage is null where the mean size is within the margin. Agreement between methods doesn't show that they're right.", "quantities": [{"quantity": "the neutral defect's formation energy, with every element from its own phase, in eV", "methods_and_checks": ["Plane-wave DFT, of single defects or pairs in free-standing monolayers, in cells of 72 to 252 sites at Γ, with no spin–orbit coupling. Each charge's lowest shape and spin was searched for, and charged cells are corrected to a lone defect. HSE06, r²SCAN+rVV10 and rev-vdW-DF2 are relaxed on their own lattices. The screened hybrid, whose exact exchange follows the sheet's screening, is a single point on HSE06's structure. X_Y is X on a site of Y, v a vacancy, ad an adatom and i an interstitial. The levels missed their lab check, by about 15% of the gap against 12 that were measured on substrates, and ordered those no better than chance. HSE06's type of doping was right in 24 of 26 cases. No formation energy was checked against a measurement."], "members": [{"member": "Zn_Mo–O_S in MoS₂", "note": "At the charge 0, r²SCAN+rVV10 has another shape or spin than HSE06, and rev-vdW-DF2 starts from that.", "HSE06": 4.46, "r²SCAN+rVV10": 3.74, "rev-vdW-DF2": 3.77}, {"member": "Zn_W–O_Se in WSe₂", "HSE06": 2.63, "r²SCAN+rVV10": 1.92, "rev-vdW-DF2": 1.86}, {"member": "Zn_Mo–O_Se in MoSe₂", "note": "At the charge 0, r²SCAN+rVV10 has another shape or spin than HSE06, and rev-vdW-DF2 starts from that.", "HSE06": 3.31, "r²SCAN+rVV10": 2.63, "rev-vdW-DF2": 2.57}, {"member": "Zn_Mo–O_Te in MoTe₂", "HSE06": 1.61, "r²SCAN+rVV10": 1.04, "rev-vdW-DF2": 1.07}, {"member": "Zn_B–O_N in h-BN", "note": "The defect bends or strains the whole cell, so its energies depend on the cell's size, and a substrate would change them.", "HSE06": 2.82, "r²SCAN+rVV10": 2.8, "rev-vdW-DF2": 2.67}, {"member": "Zn_In–O_Se in InSe", "HSE06": 0.14, "r²SCAN+rVV10": -0.13, "rev-vdW-DF2": -0.41}, {"member": "Zn_Hf–O_S in HfS₂", "HSE06": 3.08, "r²SCAN+rVV10": 3.05, "rev-vdW-DF2": 2.58}, {"member": "Zn_Sn–O_S in SnS₂", "note": "At the charge 0, r²SCAN+rVV10 has another shape or spin than HSE06, and rev-vdW-DF2 starts from that.", "HSE06": 0.19, "r²SCAN+rVV10": 0.24, "rev-vdW-DF2": -0.09}], "agreement": {"margin": 0.1, "all methods": {"on_each_member's_sign": {"agree": 6, "disagree": 1, "too_close_to_tell": 1}, "on_each_pair's_order": {"agree": 24, "disagree": 2, "too_close_to_tell": 2}}, "r²SCAN+rVV10 against HSE06": {"on_each_member's_sign": {"agree": 7, "disagree": 1}, "on_each_pair's_order": {"agree": 25, "disagree": 2, "too_close_to_tell": 1}, "mean_difference": -0.369, "mean_absolute_difference_as_percent_of_the_mean_size": 16.7, "mean_absolute_difference_in_changes_between_members_as_percent_of_their_mean_size": 22.0}, "rev-vdW-DF2 against HSE06": {"on_each_member's_sign": {"agree": 6, "disagree": 1, "too_close_to_tell": 1}, "on_each_pair's_order": {"agree": 24, "disagree": 0, "too_close_to_tell": 4}, "mean_difference": -0.527, "mean_absolute_difference_as_percent_of_the_mean_size": 23.1, "mean_absolute_difference_in_changes_between_members_as_percent_of_their_mean_size": 14.3}}}, {"quantity": "the (+1/0) level, in eV above the middle of each method's own gap"}, {"quantity": "the (0/-1) level, in eV above the middle of each method's own gap"}]}